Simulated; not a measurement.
{"formula": "Y6MnBr10", "space_group": "P-1", "property": "magnetic ordering temperature, exchange couplings and magnons", "method": {"name": "r²SCAN+rVV10 fit to collinear orders' energies, with a classical Monte Carlo", "program": "The DFT code and UppASD 6.0.2", "known_error": "On insulators in our tests, it came within a quarter of the measured ordering temperature for 8 of 17, and was mostly too high."}, "notes": ["The couplings are from the energies of collinear orders, with the relaxed crystal held. 12 runs were made, in cells of up to 34 atoms. The k-meshes have 18 to 24 points.", "The Curie–Weiss temperature is much rougher than an ordering temperature, and can have the wrong sign where couplings compete.", "A coupling's neighbours are the number of such pairs that an atom of its first site has, on average.", "With the same couplings, quantum spins S would have mean-field and Curie–Weiss temperatures (S + 1)/S times as large as these classical ones.", "For Cr, Mn, Fe and Ni, r²SCAN's couplings are about 1.2 to 2.2 times too strong (judging by Alaei et al., arXiv:2504.15764). Classical spins order too low, which partly hides that in the temperature.", "The remaining notes are on the crystal's structure and ground state.", "Without a U, the gap in r²SCAN+rVV10 of a compound with moments on an open d shell can be several times too narrow.", "r²SCAN+rVV10 can choose the wrong magnetic order, or give one to a crystal that really has none."], "caution": "Some of these results are doubtful; see the notes after them.", "structure": {"cell": {"a": 7.219, "b": 8.93, "c": 9.075, "alpha": 108.56, "beta": 97.28, "gamma": 105.85}, "sites": [["Y", "2i", 0.0287, 0.703, 0.9088], ["Y", "2i", 0.1249, 0.0443, 0.7455], ["Y", "2i", 0.3737, 0.1409, 0.1825], ["Mn", "1a", 0, 0, 0], ["Br", "2i", 0.0886, 0.3736, 0.821], ["Br", "2i", 0.2033, 0.7303, 0.6401], ["Br", "2i", 0.2658, 0.0897, 0.4662], ["Br", "2i", 0.3633, 0.4666, 0.2779], ["Br", "2i", 0.449, 0.8146, 0.0886]], "relaxed_in": "r²SCAN+rVV10", "starting_structure": "a guess, made by putting other elements into another crystal's structure, and relaxing or resizing it with learned potentials"}, "values": {"neel_temperature_K": 2.7, "mean_field_temperature_K": 9.9, "curie_weiss_temperature_K": -9.9, "model_keeps_the_order": true, "magnon_bandwidth_meV": 1.7, "mean_spins_with_what_they_induce_μB": {"Mn": 3.0}, "chief_couplings": [{"pair": "Mn–Mn", "distance_Å": 8.93, "neighbours": 2, "spins": "opposed", "J_meV": -0.13}, {"pair": "Mn–Mn", "distance_Å": 9.08, "neighbours": 2, "spins": "opposed", "J_meV": -1.15}]}, "ground_state": {"method": "r²SCAN+rVV10", "program": "dft", "energy_above_hull_meV_per_atom": 48, "magnetic_order": "antiferromagnetic"}, "notes_on_the_results": {"notes": ["They are fitted to E = −Σ J e·e over pairs of unit vectors, so a positive J favours parallel spins. There are 3 couplings, out to 9.1 Å, which take in those of longer bonds. Of the couplings, 1 is too small to tell from none, and taken as none. The fit misses the energies by 0.07 meV per spin, where those energies span 2.7 meV per spin. So large a misfit could hide weak couplings that matter, so the results are rough.", "All of one atom's couplings add up to: Mn +2.55 meV. In such a sum each counts as positive where it favours this order. In the model, parallel spins lie 2.6 meV per spin above this order, with the structure held.", "In the model this order is stable against every small turn, so no spiral, canting or other order lies lower.", "In one direction its order has next to no stiffness, since its layers or chains are hardly coupled or since couplings cancel, and a lone layer or chain of such spins never quite orders. So the Monte Carlo's figure is only an estimate: the temperature at which the order spreads across the finite sample that was simulated, or across one of its layers. Whether and where the real crystal orders would depend on its anisotropy and on quantum fluctuations, which are left out.", "The magnons are from linear spin-wave theory without anisotropy, and long waves travel at 2.2 km/s in the fastest direction. The long waves' speed in the slowest direction couldn't be settled. But the long waves depend too much on distant couplings for that to be given as a value."]}, "run_times": {"this_property": ["r²SCAN+rVV10 single point, 12 runs (34 atoms, spin-polarised): from 16 s to 90 s (both of those: 24 k-points) on 16 vCPUs, summing to 8.6 min.", "UppASD, classical Heisenberg Monte Carlo temperature scan with the model's ground state and spin waves (2 spins and 4 couplings per cell, supercells of some thousands of spins): 33 s on 16 vCPUs (AMD EPYC).", "Together these used 2.4 vCPU-hours."]}}